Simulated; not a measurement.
{"formula": "K2SnO3", "space_group": "Pnma", "property": "electronic permittivity and Born charges", "method": {"name": "HSE06 perturbation theory, with the ions held, on the structure from r²SCAN", "program": "dft", "known_error": "In our tests of HSE06 on 19 crystals without moments, the electronic permittivity was typically 2% from the measured one, and at worst 35% too low."}, "notes": ["The indices and the reflectance, at normal incidence, hold well below the gap and above the vibrations, and the polarisability is by Clausius and Mossotti's relation. A single permittivity is a mean over directions, and the single index and the reflectance follow from the mean electronic permittivity. The principal indices are listed lowest first, and the birefringence is their spread.", "Tensors have x along a and y in the plane of a and b, and a Born tensor is that of the atom at its site's listed position, with a row for each direction of the field. An element's sites are numbered in the structure's order.", "The structure's stability wasn't tested in HSE06.", "The values leave out spin–orbit coupling.", "The remaining notes are on the crystal's structure and ground state.", "The gap in r²SCAN is typically 20 to 30% too narrow, by our tests."], "caution": "Some of these results are doubtful; see the notes after them.", "values": {"electronic_permittivity": 2.83, "refractive_index": 1.68, "principal_refractive_indices": [1.635, 1.657, 1.75], "birefringence": 0.115, "reflectance_below_the_gap": 0.065, "electronic_polarisability_Å3_per_formula_unit": 9.46, "electronic_permittivity_tensor": [[3.06, 0, 0], [0, 2.67, 0], [0, 0, 2.75]], "born_charges_e": [{"site": "K", "mean": 1.19, "tensor": [[1.11, -0.04, -0.02], [-0.04, 1.26, -0.1], [0.07, -0.03, 1.2]]}, {"site": "Sn", "mean": 3.14, "tensor": [[4.19, 0, 0.15], [0, 2.48, 0], [-0.06, 0, 2.76]]}, {"site": "O1", "mean": -1.76, "tensor": [[-1.6, 0, -0.03], [0, -1.45, 0], [0.1, 0, -2.23]]}, {"site": "O2", "mean": -1.88, "tensor": [[-2.4, -0.02, 0.43], [-0.03, -1.77, -0.07], [0.32, -0.07, -1.47]]}]}, "structure": {"cell": {"a": 5.756, "b": 10.344, "c": 7.035}, "sites": [["K", "8d", 0.2334, 0.0879, 0.1135], ["Sn", "4c", 0.2683, 0.25, 0.6602], ["O", "4c", 0.3401, 0.25, 0.392], ["O", "8d", 0.0075, 0.1207, 0.7262]], "relaxed_in": "r²SCAN", "starting_structure": "a measured one from the Crystallography Open Database"}, "ground_state": {"method": "r²SCAN", "program": "dft", "energy_above_hull_meV_per_atom": 0, "magnetic_order": "none"}, "notes_on_the_results": {"notes": ["Those differ slightly, which adds to the error of any difference between the runs, and can by itself fail a check.", "The field's k-mesh was a little too coarse. So HSE06's response is corrected by two thirds of the change that r²SCAN shows from that mesh to a converged one, since HSE06's electronic permittivity changed by about that share in our tests. Uncorrected, the mean electronic permittivity is 2.82."]}, "run_times": {"this_property": ["HSE06 single point (24 atoms, 12 k-points): 16 s on 16 vCPUs (AMD EPYC).", "HSE06 DFPT permittivity and Born charges with their ground state (24 atoms, 12 k-points): 11 min on 32 vCPUs (AMD EPYC).", "r²SCAN DFPT permittivity and Born charges with their ground state (24 atoms, 12 k-points): 84 s on 16 vCPUs (AMD EPYC).", "r²SCAN DFPT permittivity and Born charges with their ground state (24 atoms, 36 k-points, further k-points of its own for the field's response): 27 s on 16 vCPUs (AMD EPYC).", "Together these used 6.2 vCPU-hours."]}}